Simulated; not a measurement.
{"formula": "Ti4GeC3", "space_group": "P6_3/mmc", "property": "surface energy and work function", "of": {"face": "(1 0 -1 1)", "terminations": ["Ti, with C (out of TiC) at 1.01 Å, Ge at 1.53 Å, Ti at 2.05 Å, Ti at 2.17 Å, Ti at 2.66 Å, C at 2.93 Å, C at 3.08 Å, TiC at 3.66 Å, Ti at 4.10 Å, Ge at 4.18 Å, C at 4.41 Å and Ti at 4.71 Å beneath it as cut", "Ge, with Ti at 0.64 Å, Ti at 1.13 Å, C at 1.40 Å, TiC at 2.14 Å, Ge at 2.66 Å, C at 2.88 Å, Ti at 3.18 Å, Ti at 3.30 Å, Ti (out of TiC) at 3.62 Å, Ti at 3.79 Å, C at 4.06 Å, C at 4.21 Å, C at 4.35 Å and TiC at 4.79 Å beneath it as cut"]}, "method": {"name": "r²SCAN on a slab", "program": "dft", "known_error": "In our r²SCAN tests, work functions were 0.2 eV too low on average and up to 0.7 (37 faces of 16 crystals), and five elements' mean surface energies within 21% of measurement; compounds' are untested."}, "notes": ["The surface stress is rough: in our test on one face of a metal, it went from 0.8 to 1.9 N/m with the mesh and the thickness.", "The cut isn't flat, but goes round some atoms.", "The cut breaks 39.6 Ti–Ti (2.99 to 3.09 Å), 17.0 Ti–C (2.08 to 2.23 Å) and 7.1 Ti–Ge (2.74 Å) bonds per nm², for the two new faces together.", "The slab's two sides differ, so its energy and stress are their means, and any pair of numbers is in the order of the terminations.", "The slab is bare and stoichiometric. A learned potential (PET-OMat) chose its cut and starting positions, from which r²SCAN relaxed it, with its middle held. A reconstruction may have been missed, and no other thickness was tried."], "values": {"mean_surface_energy_J_per_m2": 2.26, "work_function_eV": [3.46, 4.01], "mean_tensile_surface_stress_averaged_over_directions_N_per_m": 2.8, "outer_atoms_move_out_from_slab_middle_A": [{"Ti": -0.24}, {"Ge": -0.13}]}, "structure": {"cell": {"a": 3.088, "c": 22.748}, "sites": [["Ti", "4e", 0, 0, 0.1583], ["Ti", "4f", "1/3", "2/3", 0.0527], ["Ge", "2c", "1/3", "2/3", 0.25], ["C", "2a", 0, 0, 0], ["C", "4f", "1/3", "2/3", 0.6114]], "relaxed_in": "r²SCAN", "starting_structure": "a calculated one from the Materials Cloud three-dimensional crystals database, as copied in the data set Massive Atomic Diversity", "slab": {"atoms": 64, "thickness_A": 10.6, "surface_cell": {"a": 3.09, "b": 22.96, "gamma": 86.1}}}, "ground_state": {"method": "r²SCAN", "program": "dft", "energy_above_hull_meV_per_atom": 0, "magnetic_order": "none"}, "run_times": {"this_property": ["The learned potential PET-OMat, first guess at the structure, which DFT may not use (16 atoms): 12 s on 4 vCPUs (AMD EPYC).", "The learned potential PET-OMat, screening and relaxations of candidate slabs, 4 runs: from 32 s (at most 112 atoms, 1 face) to 2.8 min (at most 112 atoms, 12 faces) on 16 vCPUs, summing to 5.8 min.", "r²SCAN relaxation in a fixed cell (64 atoms, 24 k-points, cell with vacuum, 5 steps): 6 s on one H100 GPU.", "r²SCAN relaxation in a fixed cell (16 atoms, 144 k-points, cell with vacuum, 4 steps): 36 s on 4 vCPUs (Intel Xeon Platinum 8488C).", "r²SCAN relaxation in a fixed cell (64 atoms, 24 k-points, cell with vacuum, 5 steps): 3.3 min on 16 vCPUs (AMD EPYC).", "r²SCAN single point, 5 runs: from 14 s (16 atoms, 972 k-points) to 27 min (64 atoms, 54 k-points, cell with vacuum) on 4 vCPUs, summing to 32 min.", "r²SCAN single point (64 atoms, 54 k-points, cell with vacuum): 4.3 min on 16 vCPUs (AMD EPYC).", "Together these used 5.7 vCPU-hours and 6 s of an H100.", "These runs were for 3 cuts of its faces together."]}}